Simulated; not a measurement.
{"formula": "CsNaCoBr4", "space_group": "P2_1/m", "property": "Bader charges", "method": {"name": "r²SCAN+U+rVV10 (U = 2.3 eV on Co), with Bader's analysis of the density", "program": "our DFT code", "known_error": "In our tests on over 100 crystals, our DFT code's and VASP's mean charges of an element differed by 0.01 e in the median, and by about 0.3 e at most, in perchlorates, where our DFT code's match a calculation with all the electrons."}, "notes": ["A Bader charge is not an oxidation state: in a salt it's usually smaller, and in an alloy it also counts how the atoms share the space.", "Our own script averages the atoms' charges, and gives any maximum of the density on a bond between two like atoms of a non-metal or metalloid to those atoms.", "The remaining notes are on the crystal's structure and ground state.", "In our tests on five chlorides and bromides, the gap in r²SCAN with a U was up to 1.5 eV too narrow.", "r²SCAN+U+rVV10 can choose the wrong magnetic order, or give one to a crystal that really has none."], "structure": {"cell": {"a": 6.792, "b": 7.395, "c": 9.618, "beta": 109.51}, "sites": [["Cs", "2e", 0.2498, 0.25, 0.4368], ["Na", "2e", 0.2835, 0.25, 0.9511], ["Co", "2e", 0.7063, 0.25, 0.8232], ["Br", "2e", 0.8801, 0.25, 0.6409], ["Br", "2e", 0.9483, 0.25, 0.0687], ["Br", "4f", 0.4713, -0.0047, 0.7854]], "relaxed_in": "r²SCAN+U+rVV10 (U = 2.3 eV on Co)", "starting_structure": "a calculated one from the Alexandria database"}, "values": {"mean_charges_e": {"Cs": 0.86, "Na": 0.89, "Co": 1.06, "Br": -0.7}, "mean_basin_volumes_Å3": {"Cs": 39.0, "Na": 10.4, "Co": 13.4, "Br": 40.9}}, "ground_state": {"method": "r²SCAN+U+rVV10", "program": "our DFT code", "energy_above_hull_meV_per_atom": 36, "magnetic_order": "antiferromagnetic"}, "run_times": {"this_property": ["Our DFT code, r²SCAN+U+rVV10 single point with Bader charges (28 atoms, 48 k-points, spin-polarised): 3.6 min on 16 vCPUs (Intel Xeon)."]}}